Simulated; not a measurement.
{"property": "migration barrier of a dopant or an impurity", "host": "ZnS", "host_structure": "zinc-blende", "guest": "Sb", "defect": "interstitial Sb", "charge": 1, "unpaired_electrons": 0, "choice_of_charge": "A rough first look in r²SCAN tried the charges +3, +1, 0 and −1. This one was taken as the lowest of those over part of the gap. It needn't be the stable one at a given Fermi level.", "definition": "The highest point of the lowest path that was found on which the guest can travel without end in at least one direction, counted from the defect's lowest form (a form is a relaxed local minimum), at a fixed charge and spin. As for diffusion in equilibrium, the path needn't pass through that form, though a guest that starts there has to get out of it first. The guest may take a host atom's site while that atom stays beside it (within 3.3 Å for the lowest form, unless the path has a lower one, and about 4.7 Å on the way, or 0.3 Å more in the larger cell). It leaves out the energy to form the defect, and any trapping at others.", "method": "Plane-wave PAW DFT in our DFT code, on the host's r²SCAN lattice, with the supercell fixed and all atoms free. Forms were relaxed from many starts and joined by climbing-image elastic bands, in r²SCAN at 420 eV, in 64 sites with 2×2×2 k-points. The search then went on from its low forms and hops in 216 sites with one mean-value k-point. In all it took 116 relaxations and 85 bands in r²SCAN. r²SCAN's barrier is from single points on the deciding structures, at 520 eV with 2×2×2 k-points. HSE06's adds to each of those the change from r²SCAN to HSE06 in the 64-site cell, where both relaxed the forms and the bands. HSE06 had no search of its own. The barrier has no spin polarisation. Single points at 420 eV, with the searches' k-points, then tested the lowest form and the highest saddle against r²SCAN's triplet and, if that lay under 2.5 eV above, against a start with opposite spins. Warnings about magnetism can come from those. A charged cell has a uniform background, and no correction, which would nearly cancel in a barrier. There is no zero-point, thermal, spin–orbit or added dispersion term.", "known_errors": "Against measured barriers of interstitials, r²SCAN missed 13 in covalent semiconductors, mostly silicon, by 0.11 eV on average (at worst 0.75 too low); 5 of H, Li and He in TiO₂, SnO₂ and In₂O₃ by 0.42 eV on average (at worst 1.15 too low); and 10 loosely measured ones, most in nitrides, by 0.43 eV on average (at worst 1.15 too low). HSE06 did about as well. None was of a halogen or in HfO₂, ZrO₂ or Al₂O₃, and a measured barrier can include trapping or be along a harder direction. The search can miss a lower form or path. A second one, with other random starts and twice the effort, moved 3 of 97 barriers by over 0.1 eV. VASP, on the same structures, came within 0.02 eV of 18 r²SCAN barriers of closed-shell defects in hosts with a gap, on average, and 0.11 at worst.", "migration_barrier_eV": {"r2SCAN": 0.83, "HSE06": 0.84}, "r2SCAN_barrier_is_for_travel": "in all three dimensions", "directions": {"about": "These are r²SCAN's as relaxed, and those by extent count from form A. Directions and planes are in the conventional cell, and stand for their equivalents, which together may span more dimensions than one path does. All but the lowest had a lighter search, and so are upper bounds.", "r2SCAN_barriers_by_extent_of_travel_eV": {"in all three dimensions": 0.83}}, "path": {"about": "Structures and energies here are r²SCAN's as relaxed, before the final single points, and energies count from form A. A letter stands for all of a form's copies by symmetry, and a hop may be taken either way. Up to five of the lowest forms are listed, with those on the path. Other atoms than those named may lie well off their sites.", "forms": {"A": {"r2SCAN_energy_eV": 0.0, "is": "Sb between the sites. Nearest to the guest are 1 Zn at 2.39 Å and 3 S at 2.62 to 2.63 Å."}, "B": {"r2SCAN_energy_eV": 0.01, "is": "Sb between the sites, with a displaced Zn atom 2.5 Å from it. Nearest to the guest are 1 Zn at 2.46 Å, 2 S at 2.51 Å and 1 S at 3.05 Å."}, "C": {"r2SCAN_energy_eV": 0.46, "is": "Sb between the sites. Nearest to the guest are 1 S at 2.36 Å, 2 Zn at 2.51 to 2.64 Å and 1 S at 2.58 Å."}, "D": {"r2SCAN_energy_eV": 0.47, "is": "Sb 0.9 Å from a site of S, with a displaced S atom 2.3 Å from it. Nearest to the guest are 1 S at 2.30 Å and 2 Zn at 2.51 to 2.57 Å."}, "E": {"r2SCAN_energy_eV": 0.47, "is": "Sb between the sites, with a displaced S atom 2.3 Å from it. Nearest to the guest are 1 S at 2.34 Å, 2 Zn at 2.53 to 2.57 Å and 1 S at 2.59 Å."}}, "hops": [{"hop": 1, "between": ["A", "B"], "largest_moves": "Sb by 1.8 Å, Zn by 1.2 Å and Zn by 1.0 Å", "r2SCAN_energies_along_it_eV": [0.0, 0.07, 0.2, 0.5, 0.53, 0.45, 0.3, 0.01]}, {"hop": 2, "between": ["B", "B"], "largest_moves": "Sb by 1.7 Å", "r2SCAN_energies_along_it_eV": [0.01, 0.36, 0.83, 0.77, 0.77, 0.49, 0.01, 0.01], "is_the_highest": true}], "a_sequence_of_hops_that_repeats": [1, 2, 1], "at_the_highest_saddle": "Nearest to the guest are 1 Zn at 2.48 Å, 2 S at 2.53 Å, 2 Zn at 2.96 to 2.97 Å and 1 S at 2.99 Å."}, "r2SCAN_as_relaxed_by_sites_in_the_supercell_eV": {"64": 0.83, "216": 0.83, "64, for the larger cell's form and saddle": 0.79}, "structures": {"about": "The cells are the host's r²SCAN ones. The atoms are those within 4.5 Å of the guest, in Å from it, as r²SCAN relaxed them. The saddle needn't lie beside the lowest form.", "space_group": "F-43m (216)", "conventional_cell_ang": [[5.389, 0.0, 0.0], [0.0, 5.389, 0.0], [0.0, 0.0, 5.389]], "supercell_ang": [[0.0, -16.167, 0.0], [-16.167, 0.0, 0.0], [0.0, 0.0, -16.167]], "lowest_form": ["Sb 0.00 0.00 0.00", "Zn 1.38 1.38 1.39", "S -0.93 2.27 -0.93", "S 2.27 -0.93 -0.93", "S -0.93 -0.93 2.28", "Zn 0.68 -2.18 -2.18", "Zn -2.18 0.68 -2.18", "Zn -2.18 -2.18 0.68", "S -0.67 -3.38 -0.67", "S -0.67 -0.67 -3.38", "S -3.38 -0.67 -0.67", "Zn 3.46 -2.07 0.72", "Zn 0.72 -2.07 3.46", "Zn -2.07 3.46 0.72", "Zn 0.72 3.47 -2.07", "Zn -2.07 0.72 3.47", "Zn 3.47 0.72 -2.07", "S 2.04 -3.35 2.05", "S 2.05 2.04 -3.35", "S -3.35 2.04 2.05", "S 2.59 2.59 2.59"], "highest_saddle": ["Sb 0.00 0.00 0.00", "Zn -0.01 -2.48 0.01", "S 2.02 -0.03 1.53", "S -1.53 -0.04 -2.02", "Zn 0.24 1.16 2.72", "Zn -2.72 1.16 -0.24", "S -1.24 2.42 1.24", "Zn 3.05 1.22 -0.19", "Zn 0.19 1.22 -3.05", "S 1.56 2.44 -1.56", "Zn 0.16 3.73 -0.17", "S 1.52 -3.13 -1.52", "S -1.42 -3.42 1.41", "Zn -2.55 -1.69 2.54", "S -1.15 -0.32 3.84", "S -3.85 -0.32 1.15", "Zn 2.83 -1.62 -2.83", "Zn 3.02 -1.77 2.67", "Zn -2.68 -1.77 -3.02", "S 4.21 -0.30 -1.50", "S 1.50 -0.30 -4.21"]}, "warnings_in_any_run_including_those_set_aside": {"cutoff_below_recommended": "The cutoff of 420 eV is below the recommended 500 eV.", "neb_end_point": "The last end point is at least 0.047 eV higher than another geometry on the same side of the energy maximum, so the barrier from this end point is underestimated.", "barrier_in_doubt": "The path is highest at an end point, so it has no barrier, to the accuracy of force_tolerance.", "lost_moment": "An atom or the cell lost its initial magnetic moment."}, "run_times": ["a first look at one charge, with several r²SCAN relaxations side by side, in our DFT code (65 atoms): 659 s on 16 vCPUs (AMD EPYC).", "a stretch of the search, which is many r²SCAN relaxations and elastic bands, in our DFT code, 6 runs (65 to 217 atoms): 2,142 to 6,502 s each on 16 vCPUs (AMD EPYC).", "r²SCAN single point, in our DFT code, 2 runs (65 atoms): 29 to 34 s each on 16 vCPUs (AMD EPYC).", "r²SCAN single point, at the higher cutoff and on the finer mesh, in our DFT code, 5 runs (217 atoms): 296 to 604 s each on 16 vCPUs (AMD EPYC, Intel Xeon).", "relaxations in r²SCAN and then in HSE06, in our DFT code (65 atoms): 159 s on 16 vCPUs (AMD EPYC).", "elastic bands in r²SCAN and then in HSE06, with their ends' relaxations, in our DFT code, 4 runs (65 atoms): 671 to 1,294 s each on 16 vCPUs (AMD EPYC).", "HSE06 single point, in our DFT code (65 atoms): 178 s on 16 vCPUs (AMD EPYC).", "r²SCAN single points that test a closed shell against spin-polarised states, in our DFT code (217 atoms): 730 s on 16 vCPUs (AMD EPYC).", "r²SCAN and HSE06 single points that test a closed shell against spin-polarised states, in our DFT code, 2 runs (65 atoms): 641 to 739 s each on 16 vCPUs (AMD EPYC)."]}